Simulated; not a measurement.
{"formula": "NiMo6Te8", "space_group": "P1", "property": "relaxed structure and formation energy", "method": {"name": "r²SCAN", "program": "dft", "known_error": "On compounds other than oxides and halides in our tests, it missed measured formation enthalpies by 0.06 eV per atom and volumes by 1.6% on average. Its competing phases and elements may have used any of our builds. Put on one zero, their energies agreed within 0.13 meV per atom in nine of ten, but about one magnetic run in fifty ended in another state."}, "notes": ["A learned potential took the relaxation's first steps, and DFT finished it. No distortion of lower symmetry was looked for, except any that an order of spins or orbitals brings, so the crystal may be unstable against one.", "The values with spin–orbit coupling rest on a further run, with no atom moved. All the others leave it out.", "The hull is built from a list of measured and predicted phases of these elements, in the same method. Most of those were relaxed by a learned potential and then loosely by DFT, which in a few left the potential's cell as it was.", "In our tests the cohesive energies of 22 transition metals missed by 0.4 eV per atom on average, and a compound carries its elements' errors in proportion.", "A label such as Mo1 counts that element's sites, in the structure's order.", "The formation energy is relative to ferromagnetic fcc Ni, bcc Mo and trigonal Te.", "Our list of phases has no other structure of this formula, so none was compared.", "The relaxed crystal is itself among the listed phases, one from the Materials Project."], "caution": "Some of these results are doubtful; see the notes after them.", "values": {"formation_energy_eV_per_atom": -0.284, "energy_above_hull_meV_per_atom": 0, "cohesive_energy_eV_per_atom": 4.06, "band_gap_eV": 0.0, "states_at_fermi_level_per_eV_per_atom": 0.23, "unenhanced_sommerfeld_coefficient_mJ_per_K2_per_mol_of_atoms": 0.55, "density_g_per_cm3": 7.42, "volume_Å3_per_atom": 24.71, "magnetic_order": "none", "formation_energy_with_spin_orbit_eV_per_atom": -0.279, "band_gap_with_spin_orbit_eV": 0.0, "states_at_fermi_level_with_spin_orbit_per_eV_per_atom": 0.23, "dimensions_of_bonding": 3, "is_polar": true, "nearest_neighbours_Å": {"Ni–Te": 2.43, "Ni–Mo": 2.61, "Mo–Mo": 2.65, "Mo–Te": 2.71}, "neighbours": {"Ni": "4 Te at 2.43 to 2.59 Å and 3 Mo (1 at 2.61, 1 at 2.97 and 1 at 3.07 Å) [NiTe₄ tetrahedron, angles 98 to 121°]", "Mo1 and Mo2": "4 Mo at 2.65 to 2.82 Å and 5 Te at 2.71 to 2.92 Å", "Mo3": "4 Mo at 2.70 to 2.82 Å, 5 Te at 2.75 to 2.88 Å and 1 Ni at 2.97 Å", "Mo4": "4 Mo at 2.65 to 2.73 Å, 5 Te at 2.76 to 2.87 Å and 1 Ni at 3.07 Å", "Mo5": "4 Mo at 2.65 to 2.72 Å and 5 Te at 2.73 to 2.91 Å", "Mo6": "1 Ni at 2.61 Å, 4 Mo at 2.65 to 2.74 Å and 5 Te at 2.73 to 2.98 Å", "Te1, Te2 and Te6": "1 Ni at 2.43 to 2.59 Å and 4 Mo at 2.74 to 2.98 Å", "Te3": "3 Mo (1 at 2.71, 1 at 2.72 and 1 at 2.76 Å)", "Te4, Te5 and Te7": "4 Mo at 2.73 to 2.91 Å", "Te8": "1 Ni at 2.47 Å and 3 Mo (1 at 2.75, 1 at 2.78 and 1 at 2.87 Å)"}, "lowest_mixture_of_other_formulas": [{"formula": "Mo3Te4", "space_group": "R-3", "share_of_atoms": 0.902, "formation_energy_eV_per_atom": -0.302, "structure_is_from": "the Materials Project"}, {"formula": "MoNi3", "space_group": "Pmmn", "share_of_atoms": 0.053, "formation_energy_eV_per_atom": -0.054, "structure_is_from": "the Materials Project"}, {"formula": "Ni3Te2", "space_group": "R32", "share_of_atoms": 0.044, "formation_energy_eV_per_atom": -0.162, "structure_is_by_analogy": true}], "energy_above_that_mixture_meV_per_atom": -2}, "structure": {"cell": {"a": 7.161, "b": 7.171, "c": 7.247, "alpha": 90.98, "beta": 95.12, "gamma": 89.98}, "sites": [["Ni", "1a", 0, 0, 0], ["Mo", "1a", 0.4273, 0.4973, 0.0393], ["Mo", "1a", 0.5906, 0.6224, 0.7451], ["Mo", "1a", 0.636, 0.8321, 0.0735], ["Mo", "1a", 0.7239, 0.3222, 0.9189], ["Mo", "1a", 0.7665, 0.5152, 0.2391], ["Mo", "1a", 0.9298, 0.6439, 0.9527], ["Te", "1a", 0.0774, 0.3253, 0.1291], ["Te", "1a", 0.2816, 0.8263, 0.8748], ["Te", "1a", 0.3817, 0.3061, 0.7107], ["Te", "1a", 0.4484, 0.6976, 0.3649], ["Te", "1a", 0.5653, 0.1919, 0.2339], ["Te", "1a", 0.7606, 0.9643, 0.7418], ["Te", "1a", 0.906, 0.4521, 0.6227], ["Te", "1a", 0.9656, 0.8467, 0.2985]], "relaxed_in": "r²SCAN", "before_relaxation": {"source": "a calculated one from the Materials Project", "space_group": "P1", "cell": {"a": 7.155, "b": 7.183, "c": 7.238, "alpha": 91.22, "beta": 95.46, "gamma": 90.05}, "sites": [["Ni", "1a", 0, 0, 0], ["Mo", "1a", 0.4202, 0.4918, 0.0346], ["Mo", "1a", 0.5861, 0.615, 0.7391], ["Mo", "1a", 0.632, 0.8286, 0.0698], ["Mo", "1a", 0.7199, 0.3116, 0.916], ["Mo", "1a", 0.7625, 0.512, 0.2402], ["Mo", "1a", 0.9286, 0.6393, 0.9504], ["Te", "1a", 0.0747, 0.3242, 0.1304], ["Te", "1a", 0.2781, 0.8192, 0.8673], ["Te", "1a", 0.3771, 0.2971, 0.7036], ["Te", "1a", 0.4414, 0.6948, 0.3595], ["Te", "1a", 0.5608, 0.1878, 0.2321], ["Te", "1a", 0.76, 0.9553, 0.7364], ["Te", "1a", 0.9035, 0.4418, 0.622], ["Te", "1a", 0.9645, 0.8418, 0.2987]]}}, "notes_on_the_results": {"notes": ["The states at the Fermi level are averaged over about 0.1 eV. Its bands overlap so little that this average may be what gives it most of them, so they and the Sommerfeld coefficient are only rough.", "Through its 4 Te, Ni shares a face with 1 Mo, edges with 2 Mo, and corners with 8 Mo. Through its 5 Te, each Mo shares a face with 0 to 1 Ni, edges with 0 to 1 Ni and 5 Mo, and corners with 0 to 2 Ni and 4 Mo (Mo–Te–Mo 121 to 138°).", "The Ni₃Te₂ in the mixture lies 14 meV per atom below a measured form, which is in space group P2_1/m (COD 1533591).", "No lower state came from starting with parallel or opposed spins.", "It has no gap, as the valence and conduction bands overlap, by at least 0.10 eV.", "With spin–orbit coupling it has no gap, as the valence and conduction bands overlap by at least 0.08 eV. Without it there is none, as they overlap by at least 0.10 eV. The two overlaps come from different k-points, so a change in them needn't all be the coupling's."]}, "run_times": {"relaxation_and_ground_state": ["The learned potential PET-OMat, first guess at the structure, which DFT may not use (15 atoms): 8 s on 4 vCPUs (Intel Xeon).", "r²SCAN single point, 13 runs: from 10 s (15 atoms, 96 k-points, light settings) to 72 s (30 atoms, 60 k-points, spin-polarised, light settings) on 16 vCPUs (AMD EPYC), summing to 8.0 min.", "r²SCAN relaxation (15 atoms, 120 k-points, 8 steps): 63 s on 16 vCPUs (AMD EPYC).", "r²SCAN single point with band energies, 3 runs (15 atoms, 128 k-points): from 28 s (bands at 45 k-points) to 56 s (bands at 319 k-points) on 16 vCPUs (AMD EPYC), summing to 1.9 min.", "r²SCAN single point with density of states (15 atoms, 48 k-points, 384-point k-mesh for the density of states): 51 s on 16 vCPUs (AMD EPYC).", "r²SCAN+SOC single point with density of states (15 atoms, 48 k-points, 384-point k-mesh for the density of states): 2.5 min on 16 vCPUs (AMD EPYC).", "r²SCAN+SOC single point with band energies (15 atoms, 48 k-points, bands at 15 k-points): 49 s on 16 vCPUs (AMD EPYC).", "Together these used 4.0 vCPU-hours."]}}